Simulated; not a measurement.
{"formula": "BiScIrO6", "space_group": "P-31c", "property": "relaxed structure and formation energy", "method": {"name": "r²SCAN", "program": "dft", "known_error": "On oxides and halides in our tests, it missed measured formation enthalpies by 0.07 eV per atom and volumes by 1% on average. Its competing phases and elements may have used any of our builds. Put on one zero, their energies agreed within 0.13 meV per atom in nine of ten, but about one magnetic run in fifty ended in another state."}, "notes": ["A learned potential took the relaxation's first steps, and DFT finished it. No distortion of lower symmetry was looked for, except any that an order of spins or orbitals brings, so the crystal may be unstable against one.", "The values with spin–orbit coupling rest on a further run, with no atom moved and the spins started along c. All the others leave it out. In our tests on four compounds of Pb, formation energies lay 0.12 eV per atom below measured enthalpies on average without the coupling, and 0.03 below with it.", "The hull is built from a list of measured and predicted phases of these elements, in the same method. Most of those were relaxed by a learned potential and then loosely by DFT, which in a few left the potential's cell as it was.", "In our tests the cohesive energies of 22 transition metals missed by 0.4 eV per atom on average, and a compound carries its elements' errors in proportion.", "Without spin–orbit coupling, which lowers free atoms of Tl, Pb, Bi and Po, the cohesive energy is too high.", "Our list of phases has no other structure of this formula, so none was compared.", "Its gap is called direct or indirect in the zone of the magnetic cell, which is twice as large as the crystal's primitive cell and folds its bands.", "The magnetic orders were compared without spin–orbit coupling, which is strong on Ir, and can change which is lowest.", "r²SCAN can choose the wrong magnetic order, or give one to a crystal that really has none."], "caution": "Some of these results are doubtful; see the notes after them.", "structure": {"cell": {"a": 5.291, "c": 9.725}, "sites": [["Bi", "2b", 0, 0, 0], ["Sc", "2c", "1/3", "2/3", 0.25], ["Ir", "2d", "2/3", "1/3", 0.25], ["O", "12i", 0.0223, 0.3736, 0.6384]], "relaxed_in": "r²SCAN", "before_relaxation": {"source": "a calculated one from the Alexandria database", "space_group": "P-31c", "cell": {"a": 5.333, "c": 9.765}, "sites": [["Bi", "2b", 0, 0, 0], ["Sc", "2c", "1/3", "2/3", 0.25], ["Ir", "2d", "2/3", "1/3", 0.25], ["O", "12i", 0.0202, 0.3702, 0.6374]]}}, "values": {"formation_energy_eV_per_atom": -1.729, "energy_above_hull_meV_per_atom": 39, "cohesive_energy_eV_per_atom": 5.12, "band_gap_eV": 0.06, "gap_is_direct": false, "least_direct_gap_eV": 0.16, "density_g_per_cm3": 7.64, "volume_Å3_per_atom": 13.1, "magnetic_order": "antiferromagnetic", "kind_of_order_is_decided_in_this_method": true, "net_moment_μB_per_formula_unit": 0.0, "formation_energy_with_spin_orbit_eV_per_atom": -1.682, "band_gap_with_spin_orbit_eV": 0.0, "dimensions_of_bonding": 3, "is_polar": false, "nearest_neighbours_Å": {"Ir–O": 1.93, "Sc–O": 2.09, "Bi–O": 2.35}, "neighbours": {"Bi": "6 O at 2.35 Å [BiO₆ octahedron]", "Sc": "6 O at 2.09 Å [ScO₆ octahedron, angles 77 to 95°]", "Ir": "6 O at 1.93 Å [IrO₆ octahedron, angles 85 to 92°]", "O": "1 Ir at 1.93 Å, 1 Sc at 2.09 Å (Ir–O–Sc 99°) and 1 Bi at 2.35 Å"}, "shortest_distances_of_other_pairs_Å": {"Sc–Ir": 3.05, "Bi–Sc": 3.9, "Bi–Ir": 3.9}, "lowest_mixture_of_other_formulas": [{"formula": "Bi3Ir3O11", "space_group": "Pn-3", "share_of_atoms": 0.63, "formation_energy_eV_per_atom": -1.102, "structure_is_from": "the Materials Project"}, {"formula": "Sc2O3", "space_group": "Ia-3", "share_of_atoms": 0.278, "formation_energy_eV_per_atom": -3.857, "structure_is_from": "the Materials Project"}, {"formula": "O2", "space_group": "C2/m", "share_of_atoms": 0.093, "formation_energy_eV_per_atom": -0.028, "structure_is_from": "the Materials Project"}], "energy_above_that_mixture_meV_per_atom": 39}, "notes_on_the_results": {"notes": ["Through its 6 O, Bi shares corners with 6 Sc and 6 Ir. Through its 6 O, Sc shares edges with 3 Ir, and corners with 6 Bi. Through its 6 O, Ir shares edges with 3 Sc, and corners with 6 Bi.", "The formation energy is relative to rhombohedral Bi, hcp Sc (ferromagnetic in r²SCAN, unlike the real metal; the moments lower that metal by about 40 meV per Sc atom), fcc Ir and O₂ molecules.", "With spin–orbit coupling it has no gap, as the valence and conduction bands overlap by at least 0.10 eV.", "Without a U, the gap in r²SCAN of a compound with moments on an open d shell can be several times too narrow."]}, "run_times": {"relaxation_and_ground_state": ["The learned potential PET-MAD, first guess at the structure, which DFT may not use (18 atoms): 11 s on 4 vCPUs (Intel Xeon).", "r²SCAN single point, 2 runs (18 atoms): 14 s (48 k-points, spin-polarised) and 15 s (150 k-points, light settings) on 4 vCPUs (AMD EPYC).", "r²SCAN single point, 10 runs (spin-polarised): from 8 s (18 atoms, 192 k-points, light settings) to 42 s (36 atoms, 180 k-points) on 16 vCPUs (AMD EPYC), summing to 3.9 min.", "r²SCAN relaxation, 2 runs (spin-polarised): 18 s (18 atoms, 196 k-points, 6 steps) and 36 s (36 atoms, 90 k-points, 5 steps) on 16 vCPUs (AMD EPYC).", "r²SCAN single point with band energies, 4 runs (36 atoms, spin-polarised): from 51 s (180 k-points, bands at 9 k-points) to 2.0 min (180 k-points, bands at 175 k-points) on 16 vCPUs, summing to 4.9 min.", "r²SCAN+SOC single point with band energies (36 atoms, 60 k-points, bands at 14 k-points): 9.2 min on 16 vCPUs (AMD EPYC).", "Together these used 5.1 vCPU-hours."]}}